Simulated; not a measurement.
{"material": "amorphous Zn₅₇In₂₉Sn₉Ga₅ oxide", "family": "amorphous oxide semiconductors", "design": {"base": "Zn", "second": "Sn", "second_percent": 9, "third": "In", "third_percent": 29, "fourth": "Ga", "fourth_percent": 5}, "nominal_atomic_percent": {"Ga": 2.21, "In": 12.83, "O": 55.75, "Sn": 3.98, "Zn": 25.22}, "method": "One cell of this glass, which learned potentials quenched from the melt and DFT then relaxed. One cell's values scatter about the glass's. Springs kept the hot anions from pairing. So fast a quench leaves more disorder than a real glass has, and the composition may really crystallise or unmix. VASP then calculated the cells in r²SCAN+rVV10 at one k-point, without spin. A cell counts as relaxed if no force is over 0.15 eV/Å. A learned potential proposes how the ions follow a strain or a field, and directions in which it slides are pinned. That can leave one cell's modulus a fifth too high. The moduli are Voigt's averages, an upper bound. Neighbours are counted within 1.32 times the cation's usual distance to its three nearest anions, and their means are over the cations. The mean bond length averages each kind of bond's median. The formation energy is from the elements' crystals and molecules, whose runs had their own cutoff and k-meshes, with no correction. The electrons' responses are plain r²SCAN's. The spectrum is of independent electrons on a finer mesh, with the empty bands raised by HSE06's shift. Tauc's line is fitted where α is 30,000 to 200,000 per cm, and no gap is given where it ends well below the cells' lowest transitions. The index is at 633 nm, from ε∞ in a finite field, with that spectrum's dispersion.", "check_against_measurements": {"summary": "Against measurements on dense films and bulk glasses of oxides and oxynitrides, this method's mean error, and its root-mean-square error in a change, were: density 1% low and 5% (45 cases); Young's modulus 18% low and 21% (29 cases); index 1% high and 3% (34 cases); dielectric constant κ 3% low and 37% (76 cases); Tauc gap 13% low and 23% (31 cases, and 1 with no value). Over amorphous materials of all sorts, they were 1% high and 2% for 50 bond lengths, and 1% high and 13% for 53 coordination numbers. No formation energy or thermal conductivity was compared.", "properties": {"density": {"bar": "met", "least_change_taken_as_resolved": "12%"}, "Young's modulus": {"bar": "missed, with an error in a change of 21% (23% among films), against a bar of 11% and 64% for predicting no change", "least_change_taken_as_resolved": "26%"}, "refractive index": {"bar": "missed, with an error in a change of 4.1% among films, against a bar of 3.5% and 19% for predicting no change", "least_change_taken_as_resolved": "7%"}, "dielectric constant κ": {"bar": "missed, with an error in a change of 37% (45% among films), against a bar of 15% and 90% for predicting no change", "least_change_taken_as_resolved": "57%"}, "mean bond length": {"bar": "missed, with an error in a change of 2.7% among films, against a bar of 2% and 22% for predicting no change", "least_change_taken_as_resolved": "4%"}, "mean coordination number": {"bar": "missed, with an error in a change of 13% (15% among films), against a bar of 10% and 69% for predicting no change", "least_change_taken_as_resolved": "17%"}}}, "atoms_in_the_cell": {"Ga": 2, "In": 14, "O": 58, "Sn": 4, "Zn": 26}, "density_g_per_cm3": 6.265, "youngs_modulus_gpa": 105.173, "mean_coordination": 4.891, "mean_bond_length_angstrom": 2.061, "formation_energy_ev_per_atom": -1.669, "bulk_modulus_gpa": 117.506, "shear_modulus_gpa": 38.929, "failures": [], "structure_from_the_learned_potential": {"cubic_cell_side_angstrom": 10.892, "positions_angstrom": {"Ga": [[8.582, 1.829, 2.509], [6.349, 10.819, 6.223]], "In": [[8.842, 9.387, 4.545], [0.13, 7.789, 1.578], [2.216, 6.678, 4.222], [0.963, 4.087, 5.747], [6.034, 0.983, 3.559], [0.572, 0.407, 1.177], [3.637, 3.541, 8.431], [0.865, 8.961, 9.5], [0.192, 2.634, 8.987], [3.269, 1.673, 6.153], [8.784, 5.129, 7.904], [6.14, 7.748, 7.735], [3.254, 9.133, 7.189], [10.459, 7.551, 6.928]], "O": [[5.144, 1.074, 5.403], [10.333, 5.838, 1.239], [2.37, 4.69, 1.908], [10.649, 9.481, 0.361], [5.742, 6.751, 5.941], [1.484, 7.921, 7.708], [10.357, 2.746, 5.005], [7.034, 1.055, 1.739], [9.362, 3.277, 1.657], [9.25, 3.649, 9.245], [5.311, 9.448, 6.789], [9.813, 6.792, 9.053], [5.17, 0.378, 10.516], [3.686, 2.599, 10.597], [1.029, 2.226, 2.172], [1.041, 1.018, 10.026], [3.914, 1.392, 8.204], [7.876, 2.002, 4.225], [4.056, 5.578, 3.719], [6.855, 3.472, 0.55], [0.531, 5.166, 3.795], [6.656, 9.951, 4.32], [3.324, 8.416, 5.059], [0.475, 7.846, 4.982], [2.757, 9.815, 9.186], [6.926, 1.217, 7.633], [10.434, 10.731, 5.008], [10.27, 9.53, 8.052], [8.674, 7.563, 5.679], [2.153, 10.738, 6.279], [9.63, 0.356, 2.238], [8.572, 0.745, 10.14], [7.657, 4.339, 6.326], [9.969, 1.278, 7.628], [5.799, 3.582, 8.936], [7.079, 6.163, 8.831], [6.181, 7.312, 3.275], [9.314, 8.088, 2.885], [1.499, 7.317, 10.686], [2.52, 5.553, 6.021], [8.429, 5.327, 3.684], [8.19, 10.48, 6.322], [4.622, 5.562, 0.384], [2.738, 10.872, 0.97], [7.527, 8.917, 0.541], [2.312, 2.693, 4.602], [4.513, 2.204, 2.623], [4.5, 8.223, 0.791], [7.507, 6.224, 0.586], [1.655, 10.857, 3.267], [4.174, 7.499, 8.435], [1.679, 2.976, 7.499], [4.526, 3.564, 6.482], [0.772, 3.99, 10.635], [7.453, 9.072, 8.787], [10.436, 5.407, 6.653], [1.885, 8.034, 2.623], [2.838, 5.232, 9.257]], "Sn": [[8.579, 10.749, 8.331], [6.277, 5.026, 10.329], [0.455, 4.141, 1.877], [3.097, 0.71, 9.992]], "Zn": [[2.59, 6.353, 7.747], [0.584, 1.418, 4.054], [2.884, 1.246, 2.572], [5.773, 1.493, 9.087], [4.864, 6.491, 2.109], [8.598, 10.439, 0.796], [7.235, 6.325, 4.834], [8.236, 7.603, 9.995], [5.767, 9.509, 0.067], [9.978, 6.541, 4.193], [4.492, 5.299, 5.635], [0.225, 5.796, 10.162], [2.844, 4.314, 0.135], [8.368, 2.626, 10.579], [8.728, 3.8, 4.808], [5.253, 8.41, 4.69], [3.517, 7.078, 10.282], [7.536, 7.751, 2.052], [5.424, 2.121, 0.837], [9.191, 1.308, 5.731], [3.395, 3.796, 3.299], [1.578, 9.468, 4.558], [8.472, 5.057, 1.751], [0.351, 10.844, 6.874], [3.019, 9.09, 1.575], [6.365, 3.13, 6.982]]}}, "structure_relaxed_by_dft": {"cubic_cell_side_angstrom": 10.873, "positions_angstrom": {"Ga": [[8.577, 1.814, 2.519], [6.34, 10.802, 6.206]], "In": [[8.84, 9.376, 4.527], [0.13, 7.769, 1.57], [2.215, 6.659, 4.209], [0.955, 4.074, 5.734], [6.015, 0.98, 3.543], [0.57, 0.392, 1.178], [3.634, 3.535, 8.416], [0.852, 8.937, 9.481], [0.187, 2.634, 8.971], [3.261, 1.669, 6.138], [8.764, 5.135, 7.891], [6.138, 7.746, 7.722], [3.249, 9.114, 7.176], [10.443, 7.542, 6.914]], "O": [[5.122, 1.066, 5.38], [10.302, 5.826, 1.231], [2.356, 4.701, 1.917], [10.621, 9.459, 0.358], [5.723, 6.745, 5.943], [1.484, 7.908, 7.692], [10.332, 2.747, 4.993], [7.026, 1.05, 1.728], [9.347, 3.26, 1.65], [9.222, 3.65, 9.225], [5.298, 9.442, 6.798], [9.8, 6.801, 9.042], [5.16, 0.375, 10.492], [3.673, 2.6, 10.578], [1.022, 2.214, 2.174], [1.033, 1.02, 10.012], [3.911, 1.383, 8.184], [7.847, 1.996, 4.234], [4.061, 5.564, 3.712], [6.843, 3.483, 0.568], [0.516, 5.156, 3.79], [6.65, 9.936, 4.294], [3.32, 8.397, 5.052], [0.472, 7.821, 4.976], [2.737, 9.799, 9.158], [6.933, 1.229, 7.613], [10.434, 10.709, 5.005], [10.257, 9.518, 8.036], [8.652, 7.546, 5.674], [2.155, 10.72, 6.265], [9.62, 0.33, 2.264], [8.591, 0.756, 10.132], [7.644, 4.357, 6.305], [9.961, 1.289, 7.614], [5.789, 3.577, 8.917], [7.069, 6.161, 8.807], [6.171, 7.296, 3.276], [9.308, 8.076, 2.882], [1.5, 7.303, 10.67], [2.512, 5.528, 6.0], [8.395, 5.314, 3.663], [8.182, 10.451, 6.31], [4.606, 5.546, 0.379], [2.736, 10.851, 0.959], [7.517, 8.903, 0.554], [2.301, 2.679, 4.587], [4.507, 2.202, 2.616], [4.501, 8.205, 0.797], [7.49, 6.224, 0.576], [1.654, 10.818, 3.244], [4.174, 7.475, 8.421], [1.679, 2.959, 7.481], [4.524, 3.546, 6.466], [0.762, 3.972, 10.618], [7.434, 9.078, 8.784], [10.443, 5.391, 6.681], [1.879, 8.001, 2.619], [2.808, 5.215, 9.232]], "Sn": [[8.576, 10.738, 8.322], [6.267, 5.023, 10.305], [0.446, 4.131, 1.873], [3.089, 0.707, 9.968]], "Zn": [[2.585, 6.338, 7.72], [0.585, 1.406, 4.052], [2.879, 1.243, 2.57], [5.767, 1.481, 9.06], [4.855, 6.474, 2.106], [8.572, 10.43, 0.804], [7.207, 6.304, 4.832], [8.229, 7.606, 9.989], [5.763, 9.492, 0.063], [9.947, 6.53, 4.178], [4.494, 5.288, 5.634], [0.228, 5.783, 10.135], [2.837, 4.322, 0.143], [8.371, 2.63, 10.59], [8.702, 3.794, 4.785], [5.243, 8.399, 4.669], [3.509, 7.068, 10.259], [7.53, 7.73, 2.058], [5.407, 2.133, 0.823], [9.171, 1.307, 5.724], [3.391, 3.785, 3.293], [1.564, 9.452, 4.558], [8.439, 5.036, 1.734], [0.366, 10.84, 6.873], [3.01, 9.07, 1.575], [6.369, 3.128, 6.964]]}}, "run_times": ["melt and quench on the learned potential PET-MAD-S 1.6 (with VASP's single points, to correct its pressure), 6 runs (97 to 104 atoms): 3,015 to 4,577 s each on 16 vCPUs (AMD EPYC, Intel Xeon).", "r²SCAN+rVV10 relaxation in VASP, 6 runs (97 to 104 atoms): 850 to 3,636 s each on 16 vCPUs (AMD EPYC, Intel Xeon).", "r²SCAN response to a field in VASP, 4 runs (97 to 102 atoms): 2,885 to 3,323 s each on 16 vCPUs (AMD EPYC, Intel Xeon).", "r²SCAN+rVV10 force constants in VASP, 4 runs (97 to 102 atoms): 1,610 to 2,567 s each on 16 vCPUs (AMD EPYC, Intel Xeon).", "r²SCAN+rVV10 elastic constants in VASP, 6 runs (97 to 104 atoms): 2,910 to 4,748 s each on 16 vCPUs (AMD EPYC, Intel Xeon).", "HSE06 levels in VASP, 4 runs (97 to 102 atoms): 283 to 393 s each on 16 vCPUs (AMD EPYC, Intel Xeon).", "r²SCAN optical spectrum in VASP, 4 runs (97 to 102 atoms): 1,766 to 2,472 s each on 16 vCPUs (AMD EPYC, Intel Xeon)."]}